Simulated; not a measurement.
{"formula": "Sr4AlMoO8", "space_group": "Cmmm", "property": "band gap and magnetic moments under pressure", "method": {"name": "r²SCAN+U (U = 2.7 eV on Mo), from cells of slightly less and more volume with the shape and atoms relaxed, at 0 K", "program": "dft", "known_error": "In our tests of r²SCAN on nine mostly stiff crystals without moments, the gap's dE/d ln V was on average 1.0 eV from the measured one and its dE/dP 7 meV per GPa, though a soft crystal's error per GPa can be many times that, and those tests say nothing of a magnet's slopes."}, "notes": ["The remaining notes are on the crystal's structure and ground state.", "The gap in r²SCAN+U may be too narrow, but a U on Mo or W can also open a gap in a crystal that is really a metal.", "r²SCAN+U can choose the wrong magnetic order, or give one to a crystal that really has none.", "A U can give moments to a compound with one d electron that really has none, as it does the metal SrVO₃, and VO₂, whose ions really pair."], "caution": "Some of these results are doubtful; see the notes after them.", "values": {"gap_slope_with_pressure_meV_per_GPa": -0.3, "gap_slope_with_log_volume_eV": 0.05, "least_direct_gap_slope_with_log_volume_eV": 0.06, "log_moment_slope_with_log_volume": 0.17, "hydrostatic_bulk_modulus_GPa": 138}, "structure": {"cell": {"a": 5.4, "b": 12.677, "c": 5.459}, "sites": [["Sr", "4i", 0, 0.3502, 0], ["Sr", "4j", 0, 0.1453, 0.5], ["Al", "2a", 0, 0, 0], ["Mo", "2c", 0.5, 0, 0.5], ["O", "4i", 0, 0.1545, 0], ["O", "4j", 0, 0.3396, 0.5], ["O", "8o", 0.25, 0, 0.2459]], "relaxed_in": "r²SCAN+U (U = 2.7 eV on Mo)", "starting_structure": "a guess, made by putting other elements into another crystal's structure, and relaxing or resizing it with learned potentials"}, "ground_state": {"method": "r²SCAN+U", "program": "dft", "energy_above_hull_meV_per_atom": 0, "band_gap_eV": 1.06, "magnetic_order": "antiferromagnetic"}, "notes_on_the_results": {"notes": ["With 2% less and more volume (steps of 0.02 in ln V), and the shape and atoms relaxed, in the same magnetic order, the pressure changes by +2.90 and −2.63 GPa, which is a bulk modulus of 138 GPa. Each 1% of volume changes a by 0.34%, b by 0.32% and c by 0.34%.", "The r²SCAN+U gap changes by −1 meV when squeezed and by 0 meV when stretched, so dE/d ln V is 0.05 eV and dE/dP is −0.3 meV per GPa.", "The gap stays direct, so the least direct gap has nearly the same slope.", "The integral of the spin density's size, which is 0.08 μB per atom, changes by −0.33% when squeezed and by +0.33% when stretched, so d ln m/d ln V is 0.17.", "Its elastic constants didn't settle whether the structure is mechanically stable, and these results are for it with its symmetry kept.", "A slope of under 1 eV in the volume is within the method's error, so even its sign is unsure."]}, "run_times": {"this_property": ["r²SCAN+U relaxation in a fixed cell, 6 runs (28 atoms, 135 k-points, spin-polarised): from 22 s (2 steps) to 53 s (4 steps) on 16 vCPUs (AMD EPYC), summing to 4.0 min.", "r²SCAN+U single point with band energies, 3 runs (28 atoms, 135 k-points, bands at 40 k-points, spin-polarised): 28 to 42 s each on 16 vCPUs (AMD EPYC), summing to 99 s.", "Together these used 91 vCPU-minutes."]}}